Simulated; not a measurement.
{"formula": "CuGaTeS", "space_group": "Cc", "property": "point defect", "of": {"defect": "N on S's site"}, "method": {"name": "r²SCAN supercell at one k-point, searched from several starting structures in PBEsol, corrected for its size, and set against HSE06's band edges", "program": "VASP 6.6.1, with our DFT code for the band edges and the permittivity, and pydefect 0.10.1 for the correction", "known_error": "Twenty-four acceptors' levels were 0.26 eV from measured ones on average, and mostly too deep; formation energies were 0.5 eV off for Schottky and Frenkel pairs, nearly all in halides, and a like calculation of neutral oxygen vacancies was 0.8 eV off."}, "notes": ["Charges from +1 to −1 were calculated, in a supercell of 48 atoms whose images lie 10.6 Å apart. There, at one mean-value k-point, away from Γ, VASP relaxed ten defect structures with PBEsol, and then, with r²SCAN, the best at each charge that the defect held. A relaxation stops, often at its first step in the second functional, once it is predicted to gain under 4 meV more in the first or 8 meV in the second, and that gain is counted. One that runs out of steps may have up to 50 meV left. The size correction (after Kumagai and Oba) uses a static permittivity of 11.8 to 12.9 by axis.", "N₂ is taken as no richer than at 1000 K and 1 bar, and all else is at 0 K.", "Only the nearest neighbours are listed, so longer bonds may be left out.", "The remaining notes are on the crystal's structure and ground state.", "r²SCAN puts Cu's and Ag's filled d levels too high, so such a compound's gap is typically 0.6 to 1.1 eV too narrow, and can close."], "caution": "Some of these results are doubtful; see the notes after them.", "values": {"host_band_gap_eV": 1.62, "stable_charges": [0, -1], "transition_levels": [{"charges": "0/-1", "above_valence_band_eV": 0.04, "below_conduction_band_eV": 1.59, "kind": "shallow acceptor"}], "formation_energy_with_fermi_level_at_valence_band_top_eV": {"0": 2.44, "-1": 2.48}, "formation_energy_with_fermi_level_in_mid_gap_eV": 1.67, "growth_for_these_energies": {"favours_the_defect": "most", "chemical_potentials_from_elements_at_0_K_eV": {"N": -1.03, "S": -1.22}, "in_equilibrium_with": ["the phases into which the crystal would decompose, in its place", "N₂ gas at 1000 K and 1 bar", "solid CuGaS₂ from the Materials Project", "solid CuGaTe₂ from the Materials Project", "solid Cu₅Ga (structure by analogy)", "solid GaTe from the Materials Project"]}}, "structure": {"cell": {"a": 8.021, "b": 8.025, "c": 6.854, "beta": 124.91}, "sites": [["Cu", "4a", 0, 0.1517, 0], ["Ga", "4a", 0.0433, 0.3916, 0.4996], ["Te", "4a", 0.1456, 0.1189, 0.7502], ["S", "4a", 0.1524, 0.3752, 0.2495]], "relaxed_in": "r²SCAN", "starting_structure": "a calculated one from the Open Quantum Materials Database"}, "ground_state": {"method": "r²SCAN", "program": "our DFT code", "energy_above_hull_meV_per_atom": 40, "magnetic_order": "none"}, "notes_on_the_results": {"notes": ["Aligned by the mean electrostatic potential, HSE06's valence-band top lies 0.53 eV below r²SCAN's, and its conduction-band bottom 0.17 eV above r²SCAN's, whose gap is 0.92 eV with the supercell's settings. These values leave out spin–orbit coupling, which narrows the ground state's gap by 0.03 eV. Unless it is said below, a deep level stays put while those edges move, so its depth changes by that edge's shift.", "The level (0/−1) is shallow: no deeper state of its hole was found by a search that began in PBEsol, and a hydrogen-like model with a calculated band mass of 0.41 free-electron masses binds it by roughly 0.038 eV.", "At a charge of −1, it has 2 Ga at 1.91 Å and 2 Cu at 1.99 Å, where S had 2 Cu at 2.29 Å and 2 Ga at 2.34 Å.", "These energies put the crystal 40 meV per atom above its competing phases of other formulas, so it is taken as level with them, which narrows the chemical potentials' range or fixes them.", "With the Fermi level at the valence-band top, the formation energy is 5.79 eV at a charge of +1. By these runs that charge is never stable, and in a larger cell the defect may not keep it."]}, "run_times": {"this_property": ["Our DFT code, r²SCAN single point (8 atoms, 60 k-points): 13 s on 4 vCPUs (AMD EPYC).", "Our DFT code, HSE06 single point with band energies (8 atoms, 80 k-points, bands at 4 k-points): 2.7 min on 16 vCPUs (AMD EPYC).", "Our DFT code, r²SCAN single point with band energies (8 atoms, 5×5×5 k-mesh, bands at 4 k-points): 18 s on 4 vCPUs (AMD EPYC).", "Our DFT code, r²SCAN DFPT Γ-point phonons, permittivity and Born charges with their ground state (8 atoms, 128 k-points, further k-points of its own for the field's response): 3.0 min on 16 vCPUs (AMD EPYC).", "pydefect, finite-size charge corrections, 9 runs: 2 to 3 s each on 4 vCPUs (AMD EPYC), summing to 20 s.", "Its runs, timed or not, include those on the perfect crystal, and any on an element, but not those behind its hull of competing phases."]}}